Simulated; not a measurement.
{"formula": "CuSn(NH3)2(OH)6", "space_group": "P-1", "property": "orbital make-up of the electronic states", "method": {"name": "r²SCAN+U+rVV10 (U = 3 eV on Cu), with Löwdin's projections of the states", "program": "our DFT code", "known_error": "In our tests on eleven compounds of Cr to Ni, VASP's U, which acts on other orbitals than our DFT code's, gave the d states 1 to 9 points more of the valence edge, in one made the lowest empty state another band's, and moved the d states' centre up by up to 0.4 eV and the anion's p down by up to 0.6 in the five where those were compared, while another choice of orbitals often changes a share by 10 to 60% of itself."}, "notes": ["Our DFT code projects the states on free atoms' orbitals, made orthogonal by Löwdin's method, and our own script averages over energy, so counts and shares are approximate.", "A shell's centre is the mean energy of the middle 80% of its filled states, over all its element's atoms, and its marks are the means around their 10% and 90% points. Its count includes its share of the bonds, so a formally empty shell has one too.", "What a shell has below the lowest energy that is counted, as in the 2s bands of N, O and F, is left out, so its count can be short.", "Energies are from the valence-band top, and states are counted down to −12 eV, or −17 for Sn 5s. A shell may have gaps between its marks, so its centre is a mean and needn't be a level. Weight in a distant band can pull a mark far out, and the centre too.", "The U lowers the filled states of the shell that it acts on and raises the empty ones, so these figures depend on its size.", "The shares of the highest filled and the lowest empty state are means over any states that are degenerate with them. Those within 0.3 eV can differ, since a flatter band nearby can outweigh that state.", "The rest of the states lies in shells that aren't named, such as most elements' outer s, or in no orbital, as between the atoms. Most metals' empty p shells aren't projected on, so their neighbours' counts and shares take in part of that weight.", "These states are calculated without spin–orbit coupling, which would split Sn 5p.", "The remaining notes are on the crystal's structure and ground state.", "In our tests on ten oxides and oxychlorides of divalent Cu, the gap in r²SCAN with a U missed measured ones by 0.4 eV on average, and was from 1.0 too narrow to 0.4 too wide.", "r²SCAN+U+rVV10 can choose the wrong magnetic order, or give one to a crystal that really has none."], "caution": "The crystal's structure or ground state is in some doubt; see the notes after the results.", "values": {"filled_shells": {"N 2p": {"electrons_per_atom": 4.3, "centre_eV": -5.41, "lower_mark_eV": -7.2, "upper_mark_eV": -1.9}, "H 1s": {"electrons_per_atom": 0.4, "centre_eV": -6.35, "lower_mark_eV": -7.5, "upper_mark_eV": -4.2}, "Cu 3d": {"electrons_per_atom": 9.2, "centre_eV": -3.1, "lower_mark_eV": -5.3, "upper_mark_eV": -1.4}, "Sn 5s": {"electrons_per_atom": 0.7, "centre_eV": -7.22, "lower_mark_eV": -8.0, "upper_mark_eV": -4.5}, "Sn 5p": {"electrons_per_atom": 1.0, "centre_eV": -4.6, "lower_mark_eV": -6.9, "upper_mark_eV": -2.5}, "O 2p": {"electrons_per_atom": 5.1, "centre_eV": -3.1, "lower_mark_eV": -6.6, "upper_mark_eV": -1.1}}, "shares_within_0.3_eV_of_the_valence_band_top_percent": {"O 2p": 40, "N 2p": 30, "Cu 3d": 22, "H 1s": 1, "the rest": 7}, "shares_within_0.3_eV_of_the_conduction_band_bottom_percent": {"Cu 3d": 63, "O 2p": 15, "N 2p": 13, "H 1s": 1, "the rest": 7}, "shares_of_the_highest_filled_state_percent": {"O 2p": 39, "N 2p": 33, "Cu 3d": 21, "H 1s": 1, "the rest": 6}, "shares_of_the_lowest_empty_state_percent": {"Cu 3d": 62, "O 2p": 16, "N 2p": 13, "H 1s": 1, "Sn 5s": 1, "the rest": 7}}, "structure": {"cell": {"a": 4.805, "b": 5.53, "c": 6.551, "alpha": 107.05, "beta": 91.71, "gamma": 93.3}, "sites": [["N", "2i", 0.2549, 0.3109, 0.0531], ["H", "2i", 0.1839, 0.4754, 0.1469], ["H", "2i", 0.2299, 0.6528, 0.6296], ["H", "2i", 0.2885, 0.3383, 0.907], ["H", "2i", 0.3983, 0.9756, 0.2485], ["H", "2i", 0.4261, 0.2945, 0.5438], ["H", "2i", 0.4431, 0.292, 0.1202], ["Cu", "1a", 0, 0, 0], ["Sn", "1b", 0, 0, 0.5], ["O", "2i", 0.2123, 0.8859, 0.2171], ["O", "2i", 0.2474, 0.3303, 0.6091], ["O", "2i", 0.2785, 0.8353, 0.6549]], "relaxed_in": "r²SCAN+U+rVV10 (U = 3 eV on Cu)", "starting_structure": "a measured one from the Crystallography Open Database"}, "ground_state": {"method": "r²SCAN+U+rVV10", "program": "our DFT code", "energy_above_hull_meV_per_atom": 12, "magnetic_order": "antiferromagnetic"}, "notes_on_the_results": {"notes": ["The remaining notes are on the crystal's structure and ground state.", "The lowest calculated mixture of competing phases rests on the fitted energy of Cu, with which that metal's compounds are usually off by 0.1 eV for each of its atoms, and seldom by over 0.3. Alloys and other metal-rich compounds of Cu are left out in r²SCAN+U+rVV10, and one of them might lower the mixture.", "The electrons with a U may settle in several states, and this is the lowest that a search found in this cell."]}, "run_times": {"this_property": ["Our DFT code, r²SCAN+U+rVV10 single point with density of states (44 atoms, 72 k-points, 648-point k-mesh for the density of states, spin-polarised): 2.0 min on 16 vCPUs (AMD EPYC)."]}}